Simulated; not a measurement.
{"formula": "CsBa(BH4)3", "space_group": "P2_12_12", "property": "refractive index and optical absorption", "method": {"name": "r²SCAN by independent particles, moved to HSE06's gap, without excitons, local fields, phonons or spin–orbit coupling", "program": "dft", "known_error": "In our tests on 54 crystals with direct gaps over 1.2 eV, it missed the refractive index measured below the gap by 3% on average, while Abbe numbers were about a quarter too high, and absorption near the edge was often only half the measured."}, "notes": ["The onsets share the error of HSE06's gap. In our tests on 19 crystals other than halides to which it gave over 6 eV, HSE06 missed the measured gap, mostly an edge of absorption, by 0.65 eV on average, and was usually too narrow.", "Coordinates of k are in the reciprocal axes of the conventional cell.", "The remaining notes are on the crystal's structure and ground state.", "The gap in r²SCAN is typically 20 to 30% too narrow, by our tests."], "values": {"refractive_index_at_long_wavelengths": 1.61, "electronic_permittivity": 2.58, "refractive_index_at_589_nm": 1.62, "refractive_index_at_589_nm_by_polarisation": {"along a": 1.62, "along b": 1.62, "along c": 1.63}, "birefringence_at_long_wavelengths": 0.005, "birefringence_at_589_nm": 0.005, "abbe_number": 47, "onset_of_direct_absorption_at_1_per_μm_eV": 7.37, "onset_above_band_gap_eV": 0.07, "onset_of_direct_absorption_at_10_per_μm_eV": 7.58, "direct_absorption_at_589_nm_per_μm": 0, "efficiency_of_an_ideal_solar_cell_0.5_μm_thick_by_direct_absorption_percent": 0.0}, "structure": {"cell": {"a": 8.026, "b": 8.139, "c": 6.489}, "sites": [["Cs", "2a", 0, 0, 0.0469], ["Ba", "2b", 0, 0.5, 0.4957], ["B", "2b", 0, 0.5, 0.9965], ["B", "4c", 0.169, 0.833, 0.5903], ["H", "4c", 0.0324, 0.7948, 0.6549], ["H", "4c", 0.0692, 0.604, 0.1031], ["H", "4c", 0.1053, 0.4318, 0.8898], ["H", "4c", 0.1798, 0.8041, 0.4049], ["H", "4c", 0.1852, 0.9796, 0.6205], ["H", "4c", 0.2219, 0.2549, 0.3204]], "relaxed_in": "r²SCAN", "starting_structure": "a guess, made by putting other elements into another crystal's structure, and relaxing or resizing it with learned potentials"}, "ground_state": {"method": "r²SCAN", "program": "dft", "energy_above_hull_meV_per_atom": 0, "magnetic_order": "none"}, "notes_on_the_results": {"notes": ["Every transition is moved up by 0.80 eV, which makes the least direct gap 7.31 eV, as in HSE06. The band gap in HSE06 is 7.29 eV, and without phonons nothing is absorbed between the two.", "The transition across r²SCAN's least direct gap, at a point near k = (0, 0.25, 0), is weak: its Kane energy 2|p|²/m is 0.27 eV, as a mean over polarisations (0.79 along a, 0.00 along b and 0.02 along c). The first transition at that point whose mean Kane energy is 1 eV or more lies 0.14 eV higher.", "Some polarisation reaches 1 per μm at 7.33 eV, and at 7.49 eV all of them do, a spread of 0.17 eV. By axis, it is first reached at 7.33 eV along a, 7.42 eV along b and 7.49 eV along c.", "Up to 14 eV, the mean ε₂, smoothed by 0.1 eV, has peaks of 4.1 at 8.4 eV and 4.3 at 9.7 eV."]}, "run_times": {"this_property": ["HSE06 single point with band energies (34 atoms, 3×3×3 k-mesh, bands at 12 k-points): 26 s on 16 vCPUs (AMD EPYC).", "r²SCAN single point with independent-particle optics (34 atoms, 48 k-points, 24-point k-mesh for the optics, 157 bands, k·p interpolation between the k-points): 96 s on 4 vCPUs (Intel Xeon).", "r²SCAN single point with independent-particle optics (34 atoms, 48 k-points, 1 k-point for the optics, 82 empty bands): 49 s on 4 vCPUs (Intel Xeon).", "Together these used 17 vCPU-minutes."]}}